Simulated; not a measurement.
{"formula": "SrMg2Al2N4", "space_group": "Cm", "property": "large polarons", "method": {"name": "r²SCAN, by Fröhlich's model and Feynman's solution of it, from the band masses, the Born charges and the vibrations at Γ", "program": "dft", "known_error": "In our tests on six simple semiconductors and halides, the electrons' coupling lay within 20% of the value that follows from measurements in five (listed by Devreese, arXiv:cond-mat/0004497) and was half of it in CuCl (whose measured phonon we took from memory), and holes, edges of d or f bands and compounds of Pb, Bi or Po weren't tested."}, "notes": ["Masses are in electron masses, at the polar phonons' energy from each band edge, and α is the Fröhlich coupling. The model leaves out short-range forces, which can trap a carrier whatever its α.", "Here k is in the reciprocal vectors of the cell that is given.", "The remaining notes are on the crystal's structure and ground state.", "The gap in r²SCAN is typically 20 to 30% too narrow, by our tests."], "caution": "The crystal's structure or ground state is in some doubt; see the notes after the results.", "structure": {"cell": {"a": 11.489, "b": 3.316, "c": 8.168, "beta": 134.59}, "sites": [["Sr", "2a", 0, 0, 0], ["Mg", "2a", 0.1788, 0, 0.5511], ["Mg", "2a", 0.6438, 0, 0.8252], ["Al", "2a", 0.3765, 0, 0.1855], ["Al", "2a", 0.8151, 0, 0.4577], ["N", "2a", 0.2653, 0, 0.871], ["N", "2a", 0.4005, 0, 0.6285], ["N", "2a", 0.5988, 0, 0.347], ["N", "2a", 0.7996, 0, 0.2108]], "relaxed_in": "r²SCAN", "starting_structure": "a calculated one, made by putting other elements into a structure from the Materials Project or the Crystallography Open Database and relaxing it with the learned potential PET-OMat"}, "values": {"electron_frohlich_coupling": 1.17, "electron_polaron_binding_meV": 73, "electron_polaron_mass_m_e": 0.38, "hole_frohlich_coupling": 2.4, "hole_polaron_binding_meV": 152, "hole_polaron_mass_m_e": 2.0, "mean_longitudinal_polar_phonon_meV": 61}, "ground_state": {"method": "r²SCAN", "program": "dft", "energy_above_hull_meV_per_atom": 14, "magnetic_order": "none"}, "notes_on_the_results": {"notes": ["ε∞ is 4.82 and ε₀ is 13.8, and 1/ε∞ − 1/ε₀, as a mean over directions, is 0.135. The longitudinal polar modes that screen most lie between 20 and 100 meV. One mean stands for them only roughly.", "Electrons, at Γ: the conductivity mass is 0.31, and α uses ⟨√m⟩² = 0.31. Summed over the polar modes, α is 1.17, and with a mean phonon of 61 meV the length √(ħ/2mω) is 14.3 Å. The polaron is bound by 73.0 meV, and its mass is 0.38. Another valley at the zone-boundary point k = (1, 0, 0), 0.13 eV further from the gap, is left out.", "Holes, at a point near k = (0, 0.17, 0): the conductivity mass is 1.2, and α uses ⟨√m⟩² = 1.3. Summed over the polar modes, α is 2.40, and with a mean phonon of 61 meV the length √(ħ/2mω) is 7.0 Å. The polaron is bound by 152 meV, and its mass is 2.0.", "The remaining notes are on the crystal's structure and ground state.", "The crystal lies 14 meV per atom above another structure of this formula, one from our own calculations in space group P4/m."]}, "run_times": {"this_property": ["r²SCAN DFPT Γ-point phonons, permittivity and Born charges with their ground state (9 atoms, 81 k-points, further k-points of its own for the field's response): 11 s on 16 vCPUs (AMD EPYC).", "r²SCAN single point with band energies, 6 runs (9 atoms, 81 k-points): from 4 s (bands at 1 k-point) to 17 s (bands at 105 k-points) on 4 vCPUs, summing to 59 s.", "Together these used 6.9 vCPU-minutes."]}}